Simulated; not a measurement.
{"formula": "BAs", "space_group": "F-43m", "property": "point defect", "of": {"defect": "interstitial Cu"}, "method": {"name": "HSE06 supercell at one k-point, with the atoms relaxed from where r²SCAN left them after a search in PBEsol, and corrected for its size, with r²SCAN's changes of energy in a larger supercell of 128 atoms", "program": "VASP 6.6.1, with our DFT code for the band gap and the permittivities, and pydefect 0.10.1 for the correction", "known_error": "This sort of defect wasn't checked systematically, but donors' levels deeper than 0.1 eV were 0.3 eV from measured ones on average, and anion vacancies' 0.5 eV; those tests had no larger supercell and no relaxation in the hybrid."}, "notes": ["Charges from +3 to −1 were calculated, in a supercell of 54 atoms whose images lie 10.1 Å apart. There, at one mean-value k-point, away from Γ, VASP relaxed eleven defect structures with PBEsol, and then, with r²SCAN, the best at each charge that the defect held. A relaxation stops, often at its first step in the second functional, once it is predicted to gain under 4 meV more in the first or 8 meV in the second, and that gain is counted. One that runs out of steps may have up to 50 meV left. The size correction (after Kumagai and Oba) uses a static permittivity of 9.4.", "Where Cu has a partly filled d or f shell, its levels are less sure, since its starting structures and spins are r²SCAN's, and a hybrid too can misplace such a shell.", "Only the nearest neighbours are listed, so longer bonds may be left out.", "A shallow level's depth isn't the hybrid's own, since the model takes its mass and permittivity from the study in r²SCAN.", "The remaining notes are on the crystal's structure and ground state.", "The gap in r²SCAN is typically 20 to 30% too narrow, by our tests."], "caution": "Some of these results are doubtful; see the notes after them.", "values": {"host_band_gap_eV": 1.83, "stable_charges": [1, 0], "transition_levels": [{"charges": "+1/0", "above_valence_band_eV": 1.79, "below_conduction_band_eV": 0.04, "kind": "shallow donor"}]}, "structure": {"cell": {"a": 4.784}, "sites": [["B", "4a", 0, 0, 0], ["As", "4c", 0.25, 0.25, 0.25]], "relaxed_in": "r²SCAN", "starting_structure": "a measured one from the Crystallography Open Database"}, "ground_state": {"method": "r²SCAN", "program": "our DFT code", "energy_above_hull_meV_per_atom": 19, "magnetic_order": "none"}, "notes_on_the_results": {"notes": ["VASP then relaxed the perfect cell and two of the defect's structures in HSE06, on the same lattice. The perfect cell's atoms hardly moved. The valence-band top is the perfect cell's highest level, moved by r²SCAN's step from its k-point to the true top, and the gap of 1.8 eV is HSE06's by our DFT code.", "With r²SCAN, VASP also relaxed the states that are stable or nearly so in a larger supercell, of 128 atoms whose images lie 13.5 Å apart, and corrected them likewise. That changed their energies by −0.04 eV at +1. HSE06 wasn't run in that cell, and its energies at those charges are given the same changes.", "As the Fermi level rises through the gap, the defect's charge goes from +1 to 0. (+1/0) is shallow: no deeper state of its electron was found, and a hydrogen-like model with a calculated band mass of 0.29 free-electron masses binds it by roughly 0.045 eV. No negative state was found to be stable in the gap.", "Counting from the valence-band top, the study from r²SCAN's energies, in the same gap, has (+1/0) shallow, about 0.045 eV from the conduction-band bottom by a hydrogen-like model.", "At a charge of +1, it has 4 B at 2.13 Å and 6 As at 2.45 to 2.51 Å.", "In HSE06 some of the charge is in a band at a charge of 0, so that state is left out.", "The defect's own relaxation in HSE06 gained 0.00 eV at +1.", "These further numbers aren't settled. A state at a charge of 0 isn't counted, since some of the charge is in a band. If it is counted, then by HSE06's own states, at +1 and 0, (+1/0) lies 0.23 eV inside the conduction band. The energy of so spread an electron depends on the cell. At its one k-point, the perfect crystal's lowest empty level lies 0.70 eV above the conduction-band bottom, and the electron gains up to 0.18 eV by exchange with itself."]}, "run_times": {"this_property": ["Our DFT code, r²SCAN single point (2 atoms, 7×7×7 k-mesh): 3 s on 4 vCPUs (AMD EPYC).", "Our DFT code, HSE06 single point with band energies (2 atoms, 8×8×8 k-mesh, bands at 2 k-points): 8 s on 16 vCPUs (AMD EPYC).", "Our DFT code, r²SCAN single point with band energies (2 atoms, 9×9×9 k-mesh, bands at 4 k-points): 4 s on 4 vCPUs (AMD EPYC).", "Our DFT code, r²SCAN DFPT Γ-point phonons, permittivity and Born charges with their ground state (2 atoms, 7×7×7 k-mesh, 7×7×7 k-mesh for the density and further k-points of its own for the field's response): 9 s on 4 vCPUs (AMD EPYC).", "pydefect, finite-size charge corrections, 13 runs: 2 to 3 s each on 4 vCPUs, summing to 28 s.", "Its runs, timed or not, include those on the perfect crystal, and the semilocal search for the defect's structures."]}}